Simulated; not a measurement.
{"material": "amorphous Si₅₀Li₂₅Sr₂₅ oxide", "nominal_atomic_percent": {"Li": 10.53, "O": 57.89, "Si": 21.05, "Sr": 10.53}, "how_its_cells_were_made": "The learned potential PET-MAD-S 1.6 cooled 6 melts of about 100 atoms (starting temperature 4000 to 4500 K) at 110 to 120 K/ps, with its pressure corrected to DFT's, to 45% of their starting temperature, and then to 300 K in a few ps. VASP, in r²SCAN+rVV10 without spin, then relaxed each glass's atoms and volume at 0 K. Springs kept the hot anions from pairing. So fast a quench leaves more disorder than a real glass has, and the composition may really crystallise or unmix.", "cells": 6, "density": {"method": "The volume that VASP's r²SCAN+rVV10 gave after the learned potential's quench.", "known_error": "It was 4% from the measured density (root mean square) in 45 oxide glasses and dense films.", "g_per_cm3": 3.11}, "thermal_conductivity": {"method": "Calculated by the harmonic theory of Allen and Feldman, in r²SCAN+rVV10 without spin, by our plane-wave PAW DFT code. That relaxed each cell's atoms again at its volume, to 0.003 eV/Å, and found its force constants by perturbation theory, at 500 eV and Γ. They were interpolated to 4×4×4 wavevectors, with the long-ranged forces of the Born charges. A mode's diffusivity sums its couplings to the others by the heat flux, and we gave that sum's delta function a Gaussian's standard deviation of 1.3 meV, which is four spacings of the lower half of the modes. The modes have Bose–Einstein statistics, and the structure is frozen at every temperature. Anharmonicity, the long free paths of sound waves, any electrons' heat and a film's interfaces are left out.", "known_error": "It usually reads low, and it failed its check on films. For about 55 bulk oxide glasses at room temperature, it gave a median 0.8 of the measured value, and 0.65 to 1.1 for eight in ten. About a quarter of those were measured as diffusivities, which we multiplied by our own heat capacities. For 19 oxide and nitride films the median was 0.8 too, but that range was 0.5 to 1.6, and it predicted the changes between one laboratory's films no better than assuming none. In–Zn and In–Ga–Zn oxides read 0.45 to 0.75, and no oxide of Hf or Zr could be checked. Other temperatures are nearly unchecked, and the cold values can be much lower still, as Si₃N₄'s was at 100 K.", "numerical_tests": "In tests on three to fourteen oxide cells each, other k-points, a higher cutoff or HSE06 moved the value at 300 K by under 2%. Twice the atoms moved Al₂O₃'s by 2%, and SiO₂'s by −1 ± 8%. VASP's force constants, with our own sum, agreed within 3% in two cells.", "cautions": ["Some of these results are doubtful; see the notes after them."], "at_300_k_w_per_m_k": 0.695, "its_standard_error_over_the_cells": 0.02, "by_cell_at_300_k_w_per_m_k": {"1": 0.67, "2": 0.708, "3": 0.765, "4": 0.655, "5": 0.662, "6": 0.712}, "thermal_diffusivity_at_300_k_mm2_per_s": 0.337, "by_temperature_w_per_m_k": {"100 K": 0.373, "150 K": 0.498, "200 K": 0.586, "250 K": 0.649, "300 K": 0.695, "400 K": 0.758, "500 K": 0.797, "600 K": 0.822}, "notes_on_the_results": {"cautions": ["In cells 1 and 3, some interpolated modes away from Γ are imaginary, and are left out."]}}, "minimum_thermal_conductivity": {"method": "Cahill and Pohl's formula, for comparison, with the speeds of sound from Voigt's averages of VASP's r²SCAN+rVV10 elastic constants. For those a learned potential proposed how the ions follow a strain.", "known_error": "For about 75 oxides and nitrides, the value at 300 K was a median 1.0 times the measured one, and 0.7 to 1.6 for eight in ten. Such cells' Young's moduli average about a fifth under the measured ones, so the speeds are probably a tenth low.", "longitudinal_and_transverse_speeds_km_per_s": [5.33, 2.91], "at_300_k_w_per_m_k": 0.97, "at_high_temperature_w_per_m_k": 1.1}, "thermodynamics": {"method": "Our harmonic sums over the same r²SCAN+rVV10 modes of our DFT code, at constant volume.", "known_error": "They weren't checked against measurements. They leave out anharmonicity, expansion, the glass transition and the configurational entropy.", "heat_capacity_j_per_g_k": {"100 K": 0.27, "150 K": 0.404, "200 K": 0.511, "250 K": 0.596, "300 K": 0.664, "400 K": 0.762, "500 K": 0.825, "600 K": 0.867}, "vibrational_entropy_at_300_k_j_per_k_and_mole_of_atoms": 17.4, "zero_point_energy_mev_per_atom": 86.8}, "vibrations": {"method": "Our sums over the same harmonic r²SCAN+rVV10 modes and Allen–Feldman diffusivities of our DFT code, with the cells pooled. A participation ratio is 1 where all atoms share a mode's energy equally.", "known_error": "They weren't checked against measurements. In four cells of various glasses, VASP's wavenumbers agreed within about 5 cm⁻¹ (root mean square). So small a cell describes the lowest band poorly, and overstates a localised mode's participation ratio.", "columns": ["per cent of the modes", "their mean diffusivity in mm²/s", "per cent of the conductivity at 300 K", "their mean participation ratio at Γ", "per cent of the infrared intensity at Γ, by the Born charges of every cell"], "by_wavenumber_per_cm": {"0 to 100": [8.4, 0.635, 23.4, 0.21, 0.8], "100 to 200": [15.9, 0.427, 28.8, 0.35, 4.0], "200 to 300": [13.8, 0.293, 15.9, 0.4, 4.3], "300 to 400": [12.9, 0.26, 11.8, 0.36, 6.6], "400 to 500": [12.9, 0.284, 11.1, 0.41, 13.7], "500 to 600": [7.5, 0.217, 4.3, 0.32, 5.0], "600 to 700": [4.7, 0.124, 1.2, 0.22, 3.4], "700 to 800": [4.2, 0.116, 0.8, 0.17, 4.4], "800 to 900": [2.3, 0.058, 0.2, 0.08, 8.0], "900 to 1000": [7.5, 0.142, 1.0, 0.16, 26.0], "1000 to 1100": [8.1, 0.196, 1.2, 0.18, 19.2], "1100 to 1200": [1.9, 0.208, 0.2, 0.1, 4.8]}}, "dielectric_response": {"method": "Perturbation theory in r²SCAN+rVV10 by our DFT code, on a shifted 2×2×2 mesh, with the ions' part from the harmonic modes at Γ. One soft mode can dominate that part in a cell, so these are medians over every cell.", "known_error": "These weren't themselves checked against measurements. In 356 oxide cells both constants were a median 2% above those of a method in VASP, whose static constant erred by about 25% against measured oxides. That one was 1.6 to 1.8 times too high for five of nine films with much La or Zr, and only 0.4 to 0.6 of the four highest measured constants, those of Nb₂O₅, SrTa₂O₆, LaLuO₃ and a bismuth borate.", "electronic_dielectric_constant": 2.55, "static_dielectric_constant": 7.97, "mean_born_charges_e": {"Li": 1.04, "O": -1.72, "Si": 3.0, "Sr": 2.41}}, "run_times": ["r²SCAN+rVV10 relaxation, perturbation theory with a field and Allen–Feldman sums in our DFT code, 6 runs (98 to 101 atoms): 392 to 461 s each on 16 vCPUs (AMD EPYC)."]}